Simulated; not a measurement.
{"formula": "W2MoSe6", "space_group": "P3m1", "property": "band gap under pressure", "method": {"name": "r²SCAN+rVV10, from cells of slightly less and more volume with the shape and atoms relaxed, at 0 K", "program": "dft", "known_error": "In our tests of r²SCAN on nine mostly stiff crystals without moments, the gap's dE/d ln V was on average 1.0 eV from the measured one and its dE/dP 7 meV per GPa, though a soft crystal's error per GPa can be many times that."}, "notes": ["Its molecules, chains or layers are only weakly bound to one another, so the modulus, and any slope per GPa, is rough.", "The slopes leave out spin–orbit coupling, which can change them.", "The remaining notes are on the crystal's structure and ground state.", "The gap in r²SCAN+rVV10 is typically 20 to 30% too narrow, by our tests."], "caution": "Some of these results are doubtful; see the notes after them.", "values": {"gap_slope_with_pressure_meV_per_GPa": null, "gap_slope_with_log_volume_eV": null, "least_direct_gap_slope_with_log_volume_eV": -0.98, "hydrostatic_bulk_modulus_GPa": 34.8}, "structure": {"cell": {"a": 3.301, "c": 20.304}, "sites": [["W", "1a", 0, 0, 0], ["W", "1b", "1/3", "2/3", 0.3237], ["Mo", "1a", 0, 0, 0.6469], ["Se", "1a", 0, 0, 0.2417], ["Se", "1a", 0, 0, 0.4057], ["Se", "1b", "1/3", "2/3", 0.082], ["Se", "1b", "1/3", "2/3", 0.5652], ["Se", "1b", "1/3", "2/3", 0.7286], ["Se", "1b", "1/3", "2/3", 0.918]], "relaxed_in": "r²SCAN+rVV10", "starting_structure": "a calculated one from the Alexandria database"}, "ground_state": {"method": "r²SCAN+rVV10", "program": "dft", "energy_above_hull_meV_per_atom": 11, "band_gap_eV": 1.11, "band_gap_with_spin_orbit_eV": 1.05, "magnetic_order": "none"}, "notes_on_the_results": {"notes": ["With 2% less and more volume (steps of 0.02 in ln V), and the shape and atoms relaxed, the pressure changes by +0.79 and −0.60 GPa, which is a bulk modulus of 34.8 GPa. Each 1% of volume changes a by 0.11% and c by 0.77%.", "The r²SCAN+rVV10 gap changes by −67 meV when squeezed and by +23 meV when stretched. Those make no single slope, as the bottom of the conduction bands moves to another k-point when stretched. The squeezed side alone gives a dE/d ln V of 3.36 eV and the stretched side 1.17, and neither counts as a result.", "The least direct gap changes by +19 meV when squeezed and by −21 meV when stretched, so its dE/d ln V is −0.98 eV and its dE/dP is 28.2 meV per GPa.", "A small strain leads to a lower energy, so the structure may be unstable, and these results are for it with its symmetry kept.", "A slope of under 1 eV in the volume is within the method's error, so even its sign is unsure.", "The remaining notes are on the crystal's structure and ground state.", "The crystal lies 11 meV per atom above another structure of this formula, one from our own calculations in space group Cmcm."]}, "run_times": {"this_property": ["r²SCAN+rVV10 relaxation in a fixed cell, 5 runs (9 atoms, 242 k-points): from 8 s (1 step) to 18 s (4 steps) on 16 vCPUs (AMD EPYC), summing to 68 s.", "r²SCAN+rVV10 single point with band energies, 3 runs (9 atoms, 98 k-points, bands at 28 k-points): 14 to 17 s each on 4 vCPUs (AMD EPYC), summing to 46 s.", "Together these used 21 vCPU-minutes."]}}